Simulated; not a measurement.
{"formula": "HfNi7As2", "space_group": "I4/mmm", "property": "plasma frequency and Fermi velocity", "method": {"name": "r²SCAN", "program": "The DFT code and BoltzTraP2 26.3.1", "known_error": "In our tests on 28 metals, its plasma frequencies missed the measured ones by 13% in the median and were mostly too high, most of all in the magnets Fe and FeSn, at 1.7 and 2.6 times the measured."}, "notes": ["BoltzTraP2 interpolated the bands from 975 irreducible k-points. The sums over the Fermi surface are at 300 K, without spin–orbit coupling. The plasma frequency is Drude's, unscreened. All electrons are taken to have one mean free path λ, which isn't calculated. Correlations that make electrons heavier are left out.", "These are the figures of the magnetic order that is given, and can change much with that order."], "caution": "The crystal's structure or ground state is in some doubt; see the notes after the results.", "values": {"plasma_frequency_eV": 3.32, "rms_fermi_velocity_1e5_m_per_s": 3.85, "resistivity_times_mean_free_path_1e-16_ohm_m2": 18.7, "lowest_plasma_frequency_eV": 2.89, "highest_plasma_frequency_eV": 3.51, "resistivity_times_mean_free_path_along_best_axis_1e-16_ohm_m2": 16.5, "resistivity_times_mean_free_path_along_worst_axis_1e-16_ohm_m2": 25.9, "spin_polarisation_of_current_percent": 3}, "structure": {"cell": {"a": 3.707, "c": 18.946}, "sites": [["Hf", "2a", 0, 0, 0], ["Ni", "2b", 0, 0, 0.5], ["Ni", "4d", 0, 0.5, 0.25], ["Ni", "8g", 0, 0.5, 0.0981], ["As", "4e", 0, 0, 0.3259]], "relaxed_in": "r²SCAN", "starting_structure": "a calculated one from the Alexandria database"}, "ground_state": {"method": "r²SCAN", "program": "dft", "energy_above_hull_meV_per_atom": 47, "magnetic_order": "ferromagnetic", "kind_of_order_is_decided_in_this_method": false}, "notes_on_the_results": {"notes": ["The plasma frequency is 3.51 eV in the ab plane and 2.89 along c, with a root mean square of 3.32.", "The resistivity times λ is 16.5 × 10⁻¹⁶ Ω m² in the ab plane and 25.9 along c, with a harmonic mean of 18.7.", "The mean plasma frequency is 2.37 eV for the majority spin and 2.32 eV for the minority spin, which add in squares. In these sums the two spins have 0.20 and 0.17 states per eV and atom, with root-mean-square velocities of 3.78 and 3.92 × 10⁵ m/s. With one relaxation time, the current's spin polarisation is 3%, in favour of the majority spin.", "The remaining notes are on the crystal's structure and ground state.", "The magnetic order is undecided, since the lowest states are too close to rank with confidence. DFT often gives a metal weak moments that the real one lacks, so this one's may not be real."]}, "run_times": {"this_property": ["r²SCAN single point with band energies, 8 runs (10 atoms, 784 k-points, spin-polarised): from 20 s (bands at 72 k-points) to 49 s (bands at 487 k-points) on 16 vCPUs (AMD EPYC), summing to 4.9 min.", "BoltzTraP2, band interpolation and Boltzmann transport, 4 runs (10 atoms): from 5 s (12 bands, 72 irreducible k-points) to 12 s (13 bands, 975 irreducible k-points) on 4 vCPUs (Intel Xeon), summing to 31 s.", "Together these used 80 vCPU-minutes."]}}